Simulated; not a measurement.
{"formula": "Y2Ni3PdGe4", "space_group": "P-4m2", "property": "optical response and colour of a metal", "method": {"name": "r²SCAN", "program": "dft", "known_error": "In our tests on 21 metals, its reflectance near 633 nm missed the measured one by 4 percentage points in the median, but by 19 to 28 in copper, TiN and AuAl₂, and in an earlier test by 38 in VN."}, "notes": ["The spectrum is that of independent particles, without local fields or spin–orbit coupling. The free electrons' damping isn't calculated, but taken as 0.1 eV. The transitions between bands are smeared by 0.1 eV, and their lifetimes, which would smooth peaks and dips, are left out.", "A reflectance is a flat surface's at normal incidence, and the colour is that of its mirror reflection in daylight. They and ε are means over polarisations. The film is free-standing and has that mean ε, and the sunlight is AM1.5G. The sphere is far smaller than the wavelength, and a value for a range is a mean over photon energy.", "The lowest plasmon is taken as the first energy at which ε₁ rises through zero with an ε₂ under 2, or under 5 if that zero is sharp. The strongest peak of energy loss can lie far higher. Over 8 eV ε₁ often grazes zero, so the plasmon can be many eV wide, and another zero could have counted. Its energy hasn't been tested against measurement."], "structure": {"cell": {"a": 4.094, "c": 9.725}, "sites": [["Y", "2g", 0, 0.5, 0.2552], ["Ni", "1a", 0, 0, 0], ["Ni", "2g", 0, 0.5, 0.6206], ["Pd", "1b", 0.5, 0.5, 0], ["Ge", "1c", 0.5, 0.5, 0.5], ["Ge", "1d", 0, 0, 0.5], ["Ge", "2g", 0, 0.5, 0.8591]], "relaxed_in": "r²SCAN", "starting_structure": "a calculated one from the Alexandria database"}, "values": {"unscreened_plasma_energy_of_free_electrons_eV": 4.79, "least_unscreened_plasma_energy_over_polarisations_eV": 4.1, "polarisation_of_plasmon_and_onset": "across c", "lowest_plasmon_eV": 16.29, "interband_onset_eV": null, "reflectance_percent": {"450 nm": 42, "550 nm": 45, "633 nm": 55, "650 nm": 57}, "permittivity_at_633_nm": {"ε1": -4.1, "ε2": 13}, "interband_ε2": {"0.5 eV": 43, "0.75 eV": 33, "1 eV": 26, "1.25 eV": 23, "1.5 eV": 19, "2 eV": 12, "3 eV": 10, "5 eV": 9.1}, "plasmonic_quality_−ε1/ε2_at_633_nm": 0.33, "colour_CIELAB": {"L*": 74, "a*": 4, "b*": 5, "C*": 6}, "sunlight_absorbed_by_an_opaque_piece_percent": 42, "daylight_through_a_10_nm_film_percent": 35, "width_of_hyperbolic_range_eV": 0.0, "absorption_of_a_small_sphere_in_water_um2_per_um3": {"400 to 700 nm": 21, "700 to 1350 nm": 6.5}, "mean_interband_ε2_from_800_to_2500_nm": 28}, "ground_state": {"method": "r²SCAN", "program": "dft", "energy_above_hull_meV_per_atom": 7, "magnetic_order": "none"}, "notes_on_the_results": {"notes": ["The free electrons' plasma energy is 4.79 eV (5.1 across c and 4.1 along c). The plasmon is given for light polarised across c, where the crystal conducts best. That polarisation's ε₁ first rises through zero at 2.13 eV, but with an ε₂ of 13 that is too damped to count as a plasmon. The lowest zero that is sharp, or has little loss, is the plasmon at 16.29 eV.", "For light polarised across c, the ε₂ of the transitions between bands is already over 1 at 0.3 eV, the lowest energy that is looked at, so no onset is given. A clear window, in which it stays under 1 just above the plasmon, is looked for only where the plasmon lies under 5 eV.", "At 633 nm, depending on the polarisation, it reflects 52% across c and 60% along c, a contrast of 9 points by the unrounded values.", "The absorption of a small sphere of it in water has no strong, clear peak between 0.5 and 5 eV, but rises to 53 μm² per μm³ by 5 eV. The sphere's plasmon needs ε₁ near −3.5 and a small ε₂.", "From 6.18 eV to 6.69 eV, ε₁ is negative for one polarisation and positive for another, and that is the widest of several such stretches. But to count as hyperbolic it has to be larger in size than ε₂ in both, and no such range is 0.05 eV wide. Within that stretch it comes nearest at 6.36 eV, where ε is −0.72 + 6.7i across c and 0.58 + 6.7i along c."]}, "run_times": {"this_property": ["r²SCAN single point with independent-particle optics (10 atoms, 384 k-points, 192-point k-mesh for the optics, 158 bands, k·p interpolation between the k-points): 2.0 min on 4 vCPUs (AMD EPYC)."]}}